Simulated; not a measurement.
{"formula": "Ba2ZnB6O12", "space_group": "P-1", "property": "orbital make-up of the electronic states", "method": {"name": "r²SCAN, with Löwdin's projections of the states", "program": "our DFT code", "known_error": "In our tests on 61 crystals, our DFT code and VASP agreed within 0.05 eV on a centre and 1 point on a share nine times in ten, but another choice of orbitals often changes a share by 10 to 60% of itself, and typically moves a centre by 0.1 eV, or by 0.3 for an early metal's d and 0.7 for a metal's p."}, "notes": ["Our DFT code projects the states on free atoms' orbitals, made orthogonal by Löwdin's method, and our own script averages over energy, so counts and shares are approximate.", "A shell's centre is the mean energy of the middle 80% of its filled states, over all its element's atoms, and its marks are the means around their 10% and 90% points. Its count includes its share of the bonds, so a formally empty shell has one too.", "What a shell has below the lowest energy that is counted, as in the 2s bands of N, O and F, is left out, so its count can be short.", "In our tests against measurement (in arXiv:1505.05245 and arXiv:2007.11150), r²SCAN put the d states of Zn and Cd 1.6 to 3.2 eV too high.", "Energies are from the valence-band top, and states are counted down to −12 eV, or −17 for Ba 5p and Zn 3d. A shell may have gaps between its marks, so its centre is a mean and needn't be a level. Weight in a distant band can pull a mark far out, and the centre too.", "The shares of the highest filled and the lowest empty state are means over any states that are degenerate with them. Those within 0.3 eV can differ, since a flatter band nearby can outweigh that state.", "The empty d shell of Ba is projected on for the shares, and not for the counts.", "The d shell of Ba is wide enough to take in part of the neighbours' states, so its weight in the filled states can be too high.", "These states are calculated without spin–orbit coupling, which would split Ba 5p.", "The remaining notes are on the crystal's structure and ground state.", "The gap in r²SCAN is typically 20 to 30% too narrow, by our tests."], "caution": "Some of these results are doubtful; see the notes after them.", "structure": {"cell": {"a": 7.163, "b": 7.203, "c": 11.794, "alpha": 96.45, "beta": 94.33, "gamma": 119.74}, "sites": [["Ba", "2i", 0.1544, 0.3182, 0.4467], ["Ba", "2i", 0.2364, 0.4192, 0.7915], ["Zn", "2i", 0.3927, 0.8626, 0.086], ["B", "2i", 0.1226, 0.0488, 0.132], ["B", "2i", 0.1338, 0.8232, 0.8811], ["B", "2i", 0.2498, 0.4292, 0.1238], ["B", "2i", 0.2501, 0.9204, 0.3753], ["B", "2i", 0.3615, 0.8275, 0.6299], ["B", "2i", 0.4957, 0.2167, 0.6308], ["O", "2i", 0.0387, 0.3879, 0.1279], ["O", "2i", 0.0537, 0.8904, 0.3813], ["O", "2i", 0.0888, 0.9861, 0.8679], ["O", "2i", 0.1477, 0.8778, 0.1267], ["O", "2i", 0.1948, 0.6301, 0.6276], ["O", "2i", 0.2894, 0.2601, 0.1345], ["O", "2i", 0.2943, 0.7512, 0.3713], ["O", "2i", 0.3303, 0.0062, 0.6373], ["O", "2i", 0.3374, 0.86, 0.9054], ["O", "2i", 0.4127, 0.6174, 0.1072], ["O", "2i", 0.4266, 0.1296, 0.3756], ["O", "2i", 0.4612, 0.3799, 0.6265]], "relaxed_in": "r²SCAN", "starting_structure": "a measured one from the Crystallography Open Database"}, "values": {"filled_shells": {"Ba 5p": {"electrons_per_atom": 5.9, "centre_eV": -10.16, "lower_mark_eV": -10.4, "upper_mark_eV": -9.0}, "Zn 3d": {"electrons_per_atom": 9.9, "centre_eV": -4.57, "lower_mark_eV": -5.9, "upper_mark_eV": -2.3}, "B 2p": {"electrons_per_atom": 1.1, "centre_eV": -5.22, "lower_mark_eV": -8.0, "upper_mark_eV": -2.3}, "O 2p": {"electrons_per_atom": 5.0, "centre_eV": -3.27, "lower_mark_eV": -7.6, "upper_mark_eV": -0.8}}, "shares_within_0.3_eV_of_the_valence_band_top_percent": {"O 2p": 92, "Ba 5d": 4, "the rest": 3}, "shares_within_0.3_eV_of_the_conduction_band_bottom_percent": {"O 2p": 6, "Ba 5d": 3, "B 2p": 2, "the rest": 89}, "shares_of_the_highest_filled_state_percent": {"O 2p": 94, "Ba 5d": 2, "the rest": 3}, "shares_of_the_lowest_empty_state_percent": {"O 2p": 4, "Ba 5d": 2, "B 2p": 1, "the rest": 92}}, "ground_state": {"method": "r²SCAN", "program": "our DFT code", "energy_above_hull_meV_per_atom": 9, "magnetic_order": "none"}, "notes_on_the_results": {"notes": ["The highest energy at which Ba 5p holds most of the states is −9.86 eV, and the next band begins 1.05 eV above that.", "The rest of the states lies in shells that aren't named, such as most elements' outer s, or in no orbital, as between the atoms. At the conduction-band bottom it is so large that the named shells are a poor description. Most metals' empty p shells aren't projected on, so their neighbours' counts and shares take in part of that weight."]}, "run_times": {"this_property": ["Our DFT code, r²SCAN single point with density of states, 2 runs (42 atoms, 48 k-points, 405-point k-mesh for the density of states): 1.9 to 2.1 min each on 16 vCPUs (AMD EPYC).", "Of these, the runs added for the analysis of the shells (methods run: r²SCAN) used 31 vCPU-minutes.", "Of these, the runs added for the analysis of the band edges (methods run: r²SCAN) used 33 vCPU-minutes.", "A calculation may also rest on runs that weren't added for it."]}}